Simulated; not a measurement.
{"formula": "Ca2ScGaSe5", "space_group": "Cmc2_1", "property": "effective masses", "method": {"name": "r²SCAN without spin–orbit coupling or phonons, as the bare bands' conductivity masses, averaged over each edge's carriers at 300 K", "program": "The DFT code and BoltzTraP2 26.3.1", "known_error": "In our tests against HSE06 with spin–orbit coupling, r²SCAN's mean masses were 8% off for the electrons of 12 semiconductors and 13% off for the holes of nine, which were mostly too light."}, "notes": ["A carrier's mass is the harmonic mean over directions.", "The distance to the next band is the least at one k-point, among the states within 0.1 eV of the edge.", "Coordinates of k are in the reciprocal axes of the conventional cell.", "The remaining notes are on the crystal's structure and ground state.", "The gap in r²SCAN is typically 20 to 30% too narrow, by our tests."], "values": {"electron_mass_mₑ": 0.57, "electron_masses_by_direction_mₑ": {"along a": 0.31, "along c": 0.6, "along b": 2.5}, "electron_density_of_states_mass_mₑ": 0.72, "effective_density_of_conduction_states_at_300_K_per_cm3": 1.5e+19, "conduction_bottom_at": "zone-boundary point k = (0, 1, 0)", "distance_to_the_next_conduction_band_eV": 0.1, "hole_mass_mₑ": 0.95, "hole_masses_by_direction_mₑ": {"along c": 0.74, "along a": 1.1, "along b": 1.1}, "hole_density_of_states_mass_mₑ": 0.89, "effective_density_of_valence_states_at_300_K_per_cm3": 2.1e+19, "valence_top_at": "Γ", "distance_to_the_next_valence_band_eV": 0.01}, "structure": {"cell": {"a": 3.924, "b": 17.769, "c": 12.481}, "sites": [["Ca", "4a", 0, 0.1169, 0], ["Ca", "4a", 0, 0.1285, 0.3555], ["Sc", "4a", 0, 0.209, 0.6496], ["Ga", "4a", 0, 0.441, 0.2432], ["Se", "4a", 0, 0.0479, 0.6297], ["Se", "4a", 0, 0.2899, 0.0036], ["Se", "4a", 0, 0.3104, 0.3045], ["Se", "4a", 0, 0.3559, 0.673], ["Se", "4a", 0, 0.4973, 0.9082]], "relaxed_in": "r²SCAN", "starting_structure": "a calculated one from the Alexandria database"}, "ground_state": {"method": "r²SCAN", "program": "dft", "energy_above_hull_meV_per_atom": 36, "magnetic_order": "none"}, "run_times": {"this_property": ["r²SCAN single point with band energies, 6 runs (18 atoms, 24 k-points): from 15 s (bands at 34 k-points) to 77 s (bands at 241 k-points) on 16 vCPUs (AMD EPYC), summing to 4.7 min.", "BoltzTraP2, band interpolation and Boltzmann transport (18 atoms, 9 bands, 432 irreducible k-points): 10 s on 4 vCPUs (Intel Xeon).", "Together these used 76 vCPU-minutes."]}}